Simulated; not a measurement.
{"formula": "BiZr4N2S", "space_group": "P-6m2", "property": "plasma frequency and Fermi velocity", "method": {"name": "r²SCAN", "program": "The DFT code and BoltzTraP2 26.3.1", "known_error": "In our tests on 28 metals, its plasma frequencies missed the measured ones by 13% in the median and were mostly too high, most of all in the magnets Fe and FeSn, at 1.7 and 2.6 times the measured."}, "notes": ["BoltzTraP2 interpolated the bands from 160 irreducible k-points. The sums over the Fermi surface are at 300 K, without spin–orbit coupling. The plasma frequency is Drude's, unscreened. All electrons are taken to have one mean free path λ, which isn't calculated. Correlations that make electrons heavier are left out."], "values": {"plasma_frequency_eV": 4.02, "rms_fermi_velocity_1e5_m_per_s": 4.82, "resistivity_times_mean_free_path_1e-16_ohm_m2": 16.4, "lowest_plasma_frequency_eV": 3.29, "highest_plasma_frequency_eV": 4.34, "resistivity_times_mean_free_path_along_best_axis_1e-16_ohm_m2": 14.0, "resistivity_times_mean_free_path_along_worst_axis_1e-16_ohm_m2": 25.6}, "structure": {"cell": {"a": 3.46, "c": 12.77}, "sites": [["Bi", "1a", 0, 0, 0], ["Zr", "2g", 0, 0, 0.3586], ["Zr", "2h", "1/3", "2/3", 0.1804], ["N", "2i", "2/3", "1/3", 0.2694], ["S", "1d", "1/3", "2/3", 0.5]], "relaxed_in": "r²SCAN", "starting_structure": "a calculated one from the Open Quantum Materials Database"}, "ground_state": {"method": "r²SCAN", "program": "dft", "energy_above_hull_meV_per_atom": 118, "magnetic_order": "none"}, "notes_on_the_results": {"notes": ["The plasma frequency is 4.34 eV in the ab plane and 3.29 along c, with a root mean square of 4.02. On their own k-mesh, these sums have 0.44 states per eV and atom at the Fermi level.", "The resistivity times λ is 14.0 × 10⁻¹⁶ Ω m² in the ab plane and 25.6 along c, with a harmonic mean of 16.4."]}, "run_times": {"this_property": ["r²SCAN single point with band energies, 2 runs (8 atoms, 363 k-points): 20 s (bands at 72 k-points) and 24 s (bands at 160 k-points) on 4 vCPUs (Intel Xeon).", "r²SCAN single point with band energies (8 atoms, 363 k-points, bands at 320 k-points): 8 s on 16 vCPUs (AMD EPYC).", "BoltzTraP2, band interpolation and Boltzmann transport, 2 runs (8 atoms, 7 bands): 7 s (72 irreducible k-points) and 7 s (160 irreducible k-points) on 4 vCPUs (AMD EPYC).", "Together these used 6.0 vCPU-minutes."]}}